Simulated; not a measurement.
{"formula": "AsS2", "space_group": "P2_1", "property": "point defect", "of": {"defect": "S vacancy", "site": ["S", "2a", 0.3957, 0.8154, 0.2457]}, "method": {"name": "HSE06 supercell at one k-point, with the atoms held where r²SCAN+rVV10 left them after a search in PBEsol, and corrected for its size", "program": "VASP 6.6.1, with our DFT code for the band gap and the permittivities, and pydefect 0.10.1 for the correction", "known_error": "Seven anion vacancies' levels were 0.5 eV from measured ones on average."}, "notes": ["The remaining notes are on the crystal's structure and ground state.", "The gap in r²SCAN+rVV10 is typically 20 to 30% too narrow, by our tests."], "caution": "Some of these results are doubtful; see the notes after them.", "values": {"host_band_gap_eV": 2.06, "stable_charges": [0], "transition_levels": []}, "structure": {"cell": {"a": 7.154, "b": 10.007, "c": 7.922, "beta": 106.16}, "sites": [["As", "2a", 0.0355, 0, 0.3759], ["As", "2a", 0.1107, 0.5092, 0.1562], ["As", "2a", 0.2676, 0.2839, 0.9375], ["As", "2a", 0.4055, 0.2906, 0.4684], ["S", "2a", 0.0509, 0.2848, 0.6594], ["S", "2a", 0.0532, 0.2877, 0.1117], ["S", "2a", 0.237, 0.9742, 0.6592], ["S", "2a", 0.2693, 0.0007, 0.2194], ["S", "2a", 0.3186, 0.5054, 0.9783], ["S", "2a", 0.3191, 0.5065, 0.4359], ["S", "2a", 0.3616, 0.7885, 0.6858], ["S", "2a", 0.3957, 0.8154, 0.2457]], "relaxed_in": "r²SCAN+rVV10", "starting_structure": "a calculated one from the Materials Project"}, "ground_state": {"method": "r²SCAN+rVV10", "program": "our DFT code", "energy_above_hull_meV_per_atom": 18, "magnetic_order": "none"}, "notes_on_the_results": {"notes": ["From another starting structure this defect rearranged the whole cell, so a lower form exists, its energies are upper limits, and its levels may be wrong.", "Charges from +2 to −2 were calculated, in a supercell of 72 atoms whose images lie 10.0 Å apart. There, at one mean-value k-point, away from Γ, VASP relaxed 16 defect structures with PBEsol, and then, with r²SCAN+rVV10, the best at each charge that the defect held. A relaxation stops, often at its first step in the second functional, once it is predicted to gain under 4 meV more in the first or 8 meV in the second, and that gain is counted. One that runs out of steps may have up to 50 meV left. The size correction (after Kumagai and Oba) uses a static permittivity of 7.4 to 13.7 by axis. Of three sites it is on the one that is lowest at a charge of 0, by 0.51 and 0.77 eV in PBEsol. Its other charges were started only there, and on another site its levels may differ. Of the eight sites that S has, only three were calculated.", "VASP then ran HSE06 on two of the defect's structures and on the perfect cell, with the atoms held. Those are the states that were stable in r²SCAN or might become so, and the hybrid hasn't tested any other charge. The valence-band top is the perfect cell's highest level, moved by r²SCAN's step from its k-point to the true top, and the gap of 2.1 eV is HSE06's by our DFT code.", "The defect is neutral at every Fermi level, with no level found in the gap. No positive state was found to be stable in the gap. No negative state was found to be stable in the gap (though the crossing (0/−2) lies only 0.13 eV inside the conduction band).", "Counting from the valence-band top, the study from r²SCAN+rVV10's energies, in the same gap, has (0/−2) unsettled at 2.04 eV.", "At a charge of 0, one S atom nearby moves 1.8 Å, into the empty site (so that the vacancy is then on that atom's site), and then has 2 As at 2.29 Å.", "At a charge of 0 the vacancy has moved from the site that is named to a neighbouring one, which may be of another kind. Only the nearest neighbours are listed, so longer bonds may be left out.", "The remark that a lower form exists rests on a run at a charge of −4, beyond the charges that were calculated here. So a further charge may be stable, but that doesn't show a lower form at any of these.", "The remaining notes are on the crystal's structure and ground state.", "Only estimates put some other structures of this formula higher, so one may still be lower. They rest partly on a stored DFT result in ABINIT's r²SCAN, shifted by a fit to the scale of our DFT code's r²SCAN+rVV10, and partly on a structure that a learned potential relaxed, and DFT didn't."]}, "run_times": {"this_property": ["Our DFT code, r²SCAN single point (24 atoms, 20 k-points): 17 s on 4 vCPUs (AMD EPYC).", "Our DFT code, r²SCAN single point (24 atoms, 72 k-points): 19 s on 16 vCPUs (AMD EPYC).", "Our DFT code, r²SCAN single point with band energies, 2 runs (24 atoms): 12 s (40 k-points, bands at 4 k-points) and 29 s (20 k-points, bands at 69 k-points) on 16 vCPUs (AMD EPYC).", "Our DFT code, r²SCAN single point with band energies (24 atoms, 20 k-points, bands at 5 k-points): 25 s on 4 vCPUs (AMD EPYC).", "Our DFT code, HSE06 single point (24 atoms, 36 k-points): 2.6 min on 32 vCPUs (AMD EPYC).", "Our DFT code, r²SCAN DFPT Γ-point phonons, permittivity and Born charges with their ground state (24 atoms, 40 k-points, 40-point k-mesh for the density and further k-points of its own for the field's response): 3.9 min on 16 vCPUs (AMD EPYC).", "pydefect, finite-size charge corrections, 13 runs: 2 to 3 s each on 4 vCPUs, summing to 30 s.", "Its runs, timed or not, include those on the perfect crystal, and the semilocal search for the defect's structures."]}}